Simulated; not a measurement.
{"material": "amorphous SiO₂/largely crystalline HfO₂ with an oxide layer of 75% Y and 25% Ta", "family": "dipole layers between amorphous silica and largely crystalline hafnia", "design": {"dopant": "Y", "codopant": "Ta", "share": 25}, "added_cations_1e14_per_cm2": {"Ta": 1.81, "Y": 5.44}, "method": "Learned potentials made this structure. NEP89 quenched the two films, and PET-MAD relaxed them, and then, with every mass set to 25 u, melted the middle of the stack at 5000 K, held it at 3200 K for 4.5 ps, cooled it to 1400 K in 9 ps and then to 100 K, and relaxed it. r²SCAN at 500 eV (PAW, Γ point, dipole correction) then relaxed it for up to 12 steps, towards 0.12 eV/Å. Atoms tagged 0 stayed where the potentials put them, and those tagged 2 moved as one body. The undoped stacks' and crystalline oxides' values were calculated beforehand in the DFT code, with the same PAW files. A threshold shift is the vacuum step of a blank, which is the same stack with a layer of HfO₂, less this stack's.", "check_against_measurements": "This method missed its check: for six elements, differences between mean shifts were 0.32 V off, where 0.25 was allowed and predicting no change gives 0.44. That supports a large change's direction, and not its size. The other quantities are unchecked. Measured with Y alone, in other stacks: −0.14 V for 0.1 nm of its oxide, and −0.22 V for 0.7 nm (Zheng et al., IEEE Transactions on Electron Devices, 2022).", "limits": "There is no silicon channel, gate metal or fixed charge, and the layer was put at the interface by hand. The potentials have no explicit long-range electrostatics. PET-MAD's energies favour large dipoles more than r²SCAN's do, so it probably exaggerates differences between layers. The slab's free faces can set its gap. The melt's height is fixed by an assumed volume for each oxide, which the added thickness mostly repeats.", "note": "This is one small glass. Its step scatters from glass to glass by 0.6 to 1.2 V, depending on the layer, so only the mean of many is a prediction. A state's shares are as the DFT code divides it among the atoms, and another division would give other shares.", "zero_of_the_shifts": "The blank only adds HfO₂ to HfO₂, which should shift nothing, yet its vacuum step lies 0.26 ± 0.05 V from that of the stack with no layer, for an unknown cause. So the zero of these shifts is unsure by about that much, and those from the blank were mostly more negative than the measured ones. This layer's mean shift is negative from the blank and positive from the stack with no layer, so the calculation doesn't show which way it moves a threshold.", "threshold_shift_of_all_cells_V": {"mean": -0.205, "standard_error": 0.072, "cells": 128, "mean_from_the_stack_with_no_layer": 0.06}, "r2SCAN": {"vacuum_step_hafnia_less_silica_eV": -0.919, "slab_gap_eV": 4.144, "highest_filled_state_shares": {"Si": 0.0, "O": 0.94, "Hf": 0.04, "Y": 0.02, "Ta": 0.0}, "lowest_empty_state_shares": {"Si": 0.01, "O": 0.39, "Hf": 0.24, "Y": 0.05, "Ta": 0.31}, "threshold_shift_V": -1.056, "largest_force_left_eV_per_angstrom": 0.1, "dopants": {"Ta": {"effective_coordination_number": 4.05, "oxygen_bond_angstrom": 1.882, "share_of_its_oxygens_on_Si": 0.22, "share_of_its_oxygens_on_Hf": 0.44}, "Y": {"effective_coordination_number": 5.2, "oxygen_bond_angstrom": 2.26, "share_of_its_oxygens_on_Si": 0.32, "share_of_its_oxygens_on_Hf": 0.5}}, "Si_O_Si_bridges": 44, "oxygens_on_one_Si": 8, "O_O_bonds": 0}, "structure_from_the_learned_potentials": {"cell_angstrom": [10.5, 10.5, 29.0], "elements": "Si Si O O O Si O Si Si O O Si O O Si O O O O O O Si O O Si Si Si Si O O O Si O O O O Si O Si O O O O O Si O O O Si O O Si O Si O O Si O O O Si O Si O O O O O Si O Si O O O O Hf O Hf O Hf O O Hf O Hf Hf O O Hf O O O Hf O Hf O Hf O O O Hf O Hf O Hf Hf O Hf O O O O O O O O O O O O Hf O O O O Hf Hf O O Hf O O O Hf Hf Hf O Hf O O Hf O O O O O O O Y Y Ta Y O O O O O Y O O Y O O Y Ta O", "tags": "0110110001000111101101101011110110011101111111001001001110100000110001002121111122221222211212122111112211122121112121212212121212222122211122111111111111111111111111", "positions_angstrom": [[5.265, 9.789, 6.099], [7.485, 5.808, 9.11], [0.496, 4.969, 10.942], [4.364, 3.748, 6.504], [8.491, 5.184, 10.195], [1.274, 4.34, 12.194], [2.082, 4.79, 7.154], [4.171, 7.804, 8.112], [0.012, 1.104, 6.826], [2.609, 9.105, 13.38], [4.382, 6.175, 7.831], [0.307, 8.926, 5.834], [2.952, 1.602, 7.309], [6.766, 2.76, 14.891], [9.537, 7.931, 11.341], [7.616, 0.556, 11.17], [8.568, 2.294, 12.849], [5.263, 8.869, 7.476], [9.348, 2.73, 10.435], [0.515, 8.27, 11.863], [6.665, 4.502, 8.624], [5.364, 7.598, 10.727], [1.801, 2.954, 9.001], [0.81, 10.486, 5.937], [1.141, 9.415, 12.883], [8.231, 9.89, 6.071], [9.339, 5.715, 13.46], [7.116, 9.826, 12.103], [2.826, 4.825, 12.426], [1.056, 0.268, 11.997], [0.596, 0.721, 8.324], [6.521, 4.234, 14.314], [1.317, 2.771, 11.898], [3.448, 6.298, 5.463], [4.139, 8.991, 5.173], [8.484, 8.894, 12.159], [2.182, 1.373, 11.647], [6.787, 2.872, 10.743], [2.056, 1.378, 8.642], [4.796, 6.524, 11.8], [9.338, 8.077, 9.73], [0.128, 9.618, 14.16], [6.545, 6.897, 9.859], [6.137, 5.226, 15.617], [9.8, 4.264, 10.095], [3.354, 1.535, 12.707], [1.498, 8.148, 5.043], [10.365, 4.466, 8.63], [8.102, 2.105, 11.31], [6.758, 9.815, 5.412], [2.825, 8.132, 7.254], [5.828, 3.458, 9.586], [8.307, 6.558, 7.923], [2.994, 7.885, 5.646], [4.166, 8.007, 9.702], [2.649, 0.936, 10.09], [4.404, 4.952, 11.958], [8.932, 0.849, 6.462], [9.142, 6.535, 12.103], [9.318, 9.075, 5.145], [3.603, 5.219, 6.724], [0.397, 2.699, 6.715], [4.455, 2.186, 7.11], [5.073, 0.924, 6.273], [4.675, 4.205, 10.517], [8.056, 4.691, 13.815], [5.297, 2.321, 8.509], [10.45, 8.149, 7.252], [1.056, 3.74, 7.824], [5.937, 8.941, 11.417], [9.045, 8.014, 8.082], [8.076, 9.159, 7.504], [2.174, 5.655, 23.897], [0.496, 9.474, 18.5], [9.169, 5.655, 23.894], [9.151, 8.446, 18.552], [7.447, 7.17, 18.056], [3.868, 5.884, 19.788], [0.387, 2.032, 14.664], [7.429, 0.63, 19.876], [9.162, 2.846, 23.953], [2.168, 0.405, 23.903], [0.42, 1.697, 23.531], [0.424, 0.443, 21.948], [9.153, 3.069, 18.479], [9.176, 9.534, 22.434], [9.174, 0.406, 23.905], [0.419, 3.169, 22.145], [3.921, 6.945, 23.53], [1.991, 1.831, 16.703], [10.199, 1.388, 18.002], [5.671, 8.095, 23.957], [7.43, 5.96, 19.855], [5.667, 0.404, 23.89], [2.362, 8.648, 18.401], [7.429, 0.438, 21.947], [2.172, 4.282, 22.426], [9.162, 4.491, 20.202], [2.266, 4.567, 20.257], [9.1, 1.848, 20.137], [5.766, 3.212, 18.815], [7.456, 9.743, 18.4], [9.166, 4.28, 22.428], [7.407, 5.691, 21.947], [0.36, 5.68, 19.702], [3.969, 0.648, 19.847], [9.091, 3.631, 16.288], [5.664, 4.285, 22.43], [2.174, 2.847, 23.954], [4.062, 7.079, 17.749], [2.171, 8.097, 23.955], [0.516, 4.034, 18.392], [2.262, 9.797, 20.258], [5.695, 9.799, 20.257], [7.426, 8.415, 22.145], [9.165, 9.79, 20.277], [5.666, 5.653, 23.908], [9.125, 7.055, 20.141], [3.909, 0.436, 21.942], [2.083, 1.75, 19.646], [5.672, 9.526, 22.426], [5.664, 2.845, 23.954], [10.157, 6.57, 17.948], [3.922, 8.412, 22.137], [8.638, 0.81, 15.429], [3.916, 1.696, 23.523], [2.374, 3.055, 18.133], [3.918, 3.159, 22.129], [5.67, 4.564, 20.325], [7.42, 6.944, 23.531], [0.424, 8.415, 22.135], [0.426, 5.692, 21.942], [7.414, 3.165, 22.135], [0.335, 0.586, 19.808], [0.424, 6.949, 23.525], [2.173, 9.533, 22.428], [3.925, 5.688, 21.946], [5.798, 8.558, 18.349], [5.74, 1.838, 20.266], [4.054, 9.723, 18.387], [7.417, 1.699, 23.526], [9.176, 8.095, 23.957], [4.355, 0.818, 15.324], [7.241, 1.935, 18.113], [5.619, 7.056, 19.855], [4.131, 4.559, 18.219], [0.21, 4.775, 13.435], [9.22, 6.741, 14.704], [2.911, 2.273, 14.721], [8.65, 8.971, 14.586], [4.326, 5.702, 16.281], [0.422, 0.098, 16.297], [5.838, 9.075, 16.353], [9.297, 8.902, 16.591], [5.358, 4.376, 13.181], [2.096, 6.971, 19.517], [2.14, 9.134, 16.481], [3.836, 9.138, 15.106], [4.24, 2.016, 18.261], [7.441, 4.53, 18.32], [8.578, 5.811, 16.629], [3.894, 6.868, 15.015], [3.261, 4.244, 15.831], [6.363, 0.736, 15.961], [9.113, 2.458, 14.706], [6.836, 10.066, 13.675]]}, "structure_after_r2SCAN": {"cell_angstrom": [10.5, 10.5, 29.0], "elements": "Si Si O O O Si O Si Si O O Si O O Si O O O O O O Si O O Si Si Si Si O O O Si O O O O Si O Si O O O O O Si O O O Si O O Si O Si O O Si O O O Si O Si O O O O O Si O Si O O O O Hf O Hf O Hf O O Hf O Hf Hf O O Hf O O O Hf O Hf O Hf O O O Hf O Hf O Hf Hf O Hf O O O O O O O O O O O O Hf O O O O Hf Hf O O Hf O O O Hf Hf Hf O Hf O O Hf O O O O O O O Y Y Ta Y O O O O O Y O O Y O O Y Ta O", "tags": "0110110001000111101101101011110110011101111111001001001110100000110001002121111122221222211212122111112211122121112121212212121212222122211122111111111111111111111111", "positions_angstrom": [[5.265, 9.789, 6.099], [7.523, 5.777, 9.111], [0.569, 4.837, 10.905], [4.364, 3.748, 6.504], [8.511, 5.118, 10.198], [1.35, 4.195, 12.137], [2.082, 4.79, 7.154], [4.171, 7.804, 8.112], [0.012, 1.104, 6.826], [2.88, 8.951, 13.122], [4.382, 6.175, 7.831], [0.307, 8.926, 5.834], [2.952, 1.602, 7.309], [7.002, 2.672, 14.738], [9.705, 7.921, 11.265], [7.708, 0.461, 11.088], [8.808, 2.159, 12.741], [5.263, 8.869, 7.476], [9.403, 2.649, 10.328], [0.737, 8.211, 11.614], [6.665, 4.502, 8.624], [5.417, 7.536, 10.731], [1.797, 2.947, 9.006], [0.81, 10.486, 5.937], [1.369, 9.256, 12.721], [8.231, 9.89, 6.071], [9.374, 5.58, 13.256], [7.279, 9.736, 12.066], [2.874, 4.74, 12.414], [1.244, 0.171, 11.946], [0.596, 0.721, 8.324], [6.722, 4.11, 14.111], [1.466, 2.644, 11.82], [3.448, 6.298, 5.463], [4.139, 8.991, 5.173], [8.667, 8.841, 12.147], [2.346, 1.268, 11.552], [6.868, 2.794, 10.717], [2.056, 1.378, 8.642], [4.861, 6.438, 11.799], [9.364, 8.102, 9.693], [0.385, 9.333, 14.008], [6.596, 6.865, 9.861], [6.466, 5.106, 15.416], [9.823, 4.202, 10.079], [3.622, 1.441, 12.466], [1.498, 8.148, 5.043], [10.365, 4.466, 8.63], [8.201, 2.007, 11.24], [6.758, 9.815, 5.412], [2.825, 8.132, 7.254], [5.883, 3.416, 9.586], [8.307, 6.558, 7.923], [2.994, 7.885, 5.646], [4.224, 7.986, 9.714], [2.743, 0.861, 9.991], [4.456, 4.867, 11.954], [8.932, 0.849, 6.462], [9.387, 6.501, 11.967], [9.318, 9.075, 5.145], [3.603, 5.219, 6.724], [0.397, 2.699, 6.715], [4.455, 2.186, 7.11], [5.073, 0.924, 6.273], [4.727, 4.136, 10.518], [8.013, 4.679, 13.294], [5.297, 2.321, 8.509], [10.45, 8.149, 7.252], [1.056, 3.74, 7.824], [6.047, 8.826, 11.483], [9.045, 8.014, 8.082], [8.076, 9.159, 7.504], [2.976, 5.502, 23.599], [1.287, 9.319, 18.219], [9.972, 5.502, 23.596], [9.956, 8.295, 18.358], [8.274, 7.002, 17.806], [4.638, 5.744, 19.531], [0.897, 1.716, 14.441], [8.212, 0.489, 19.596], [9.965, 2.693, 23.655], [2.97, 0.252, 23.605], [1.223, 1.544, 23.233], [1.226, 0.29, 21.65], [9.917, 2.87, 18.243], [9.978, 9.381, 22.136], [9.976, 0.253, 23.607], [1.222, 3.016, 21.847], [4.724, 6.792, 23.231], [2.632, 1.631, 16.441], [10.906, 1.177, 17.719], [6.473, 7.942, 23.658], [8.206, 5.795, 19.575], [6.469, 0.252, 23.592], [3.158, 8.493, 18.102], [8.231, 0.285, 21.649], [2.974, 4.13, 22.128], [9.963, 4.331, 19.918], [3.032, 4.412, 19.959], [9.918, 1.701, 19.899], [6.55, 3.086, 18.503], [8.247, 9.565, 18.177], [9.969, 4.127, 22.13], [8.21, 5.538, 21.649], [1.184, 5.509, 19.446], [4.751, 0.511, 19.522], [9.673, 3.453, 15.94], [6.466, 4.132, 22.132], [2.976, 2.694, 23.656], [4.729, 6.951, 17.506], [2.974, 7.944, 23.657], [1.257, 3.882, 18.057], [3.074, 9.656, 19.947], [6.475, 9.654, 19.96], [8.228, 8.262, 21.846], [9.976, 9.655, 20.003], [6.469, 5.5, 23.61], [9.912, 6.88, 19.886], [4.712, 0.283, 21.644], [2.908, 1.6, 19.303], [6.474, 9.373, 22.128], [6.466, 2.692, 23.656], [11.089, 6.486, 17.727], [4.725, 8.258, 21.838], [9.003, 0.636, 15.263], [4.718, 1.543, 23.225], [3.128, 2.92, 17.752], [4.721, 3.006, 21.831], [6.476, 4.414, 20.031], [8.223, 6.791, 23.233], [1.226, 8.262, 21.836], [1.228, 5.539, 21.644], [8.216, 3.012, 21.837], [1.152, 0.443, 19.51], [1.226, 6.796, 23.227], [2.975, 9.38, 22.13], [4.728, 5.535, 21.647], [6.604, 8.409, 18.075], [6.475, 1.704, 19.947], [4.859, 9.589, 18.059], [8.219, 1.546, 23.227], [9.979, 7.942, 23.659], [4.729, 0.595, 14.978], [8.047, 1.799, 17.907], [6.389, 6.904, 19.539], [4.902, 4.422, 17.971], [0.212, 4.554, 13.348], [9.296, 6.542, 14.546], [3.4, 2.177, 14.478], [8.808, 8.828, 14.653], [4.739, 5.584, 16.076], [1.07, -0.216, 16.016], [6.665, 8.911, 16.056], [10.012, 8.652, 16.386], [5.354, 4.188, 13.173], [2.887, 6.849, 19.307], [2.879, 8.95, 16.178], [4.395, 8.959, 14.582], [5.093, 1.848, 17.799], [8.259, 4.382, 18.039], [9.523, 5.66, 16.495], [4.258, 6.704, 14.776], [3.587, 4.1, 15.827], [6.656, 0.708, 15.764], [9.64, 2.19, 14.504], [6.996, 10.005, 13.619]]}, "run_times": ["melt and quench of 2 cells with the learned potential PET-MAD, 64 runs (166 atoms): 3,038 to 5,411 s each on 4 vCPUs (AMD EPYC).", "r²SCAN relaxation, 128 runs (166 atoms): 117 to 782 s each on 16 vCPUs (AMD EPYC, Intel Xeon).", "HSE06 single point, 4 runs (166 atoms): 373 to 841 s each on 16 vCPUs (AMD EPYC, Intel Xeon)."]}